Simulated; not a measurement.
{"formula": "Ba2LaBiO6", "space_group": "R-3", "property": "band gap", "method": {"name": "HSE06, without phonons or spin–orbit coupling, but for the values that name the coupling", "program": "dft", "known_error": "In our tests on 150 semiconductors to which it gave 1 to 4 eV, HSE06 missed the measured gap by 0.3 eV on average, and was up to about 1 eV too narrow in ionic ones."}, "notes": ["The change that spin–orbit coupling makes to the gap is from HSE06 made self-consistent with it.", "In our tests on 16 gaps under 4 eV, HSE06 with the coupling was 0.2 eV narrower than measured on average, and it can be 1 eV narrower in an ionic crystal.", "Coordinates of k are in the reciprocal axes of the conventional cell."], "values": {"band_gap_eV": 3.65, "gap_type": "indirect", "valence_top_at": "zone-boundary point k = (0, 0, 1.5)", "conduction_bottom_at": "zone-boundary point k = (0, 0.5, 1)", "least_direct_gap_eV": 3.82, "least_direct_gap_at": "zone-boundary point k = (0, 0.5, 1)", "band_gap_with_spin_orbit_eV": 3.59, "least_direct_gap_with_spin_orbit_eV": 3.86}, "measured": ["Measured on Ba2LaBiO6 (C2/m): band gap 1.6 eV (optical absorption).", "Measured on Ba2LaBiO6 (phase not stated): optical gap 1.77 eV (powder, square-root (indirect-type) extrapolation, diffuse reflectance).", "Measured on Ba2LaBiO6 (monoclinic double perovskite, C2/m): optical gap 1.77 eV (powder, diffuse reflectance)."], "structure": {"cell": {"a": 6.264, "c": 15.058}, "sites": [["Ba", "6c", 0, 0, 0.2532], ["La", "3a", 0, 0, 0], ["Bi", "3b", 0, 0, 0.5], ["O", "18f", 0.0236, 0.4466, 0.2471]], "relaxed_in": "r²SCAN", "starting_structure": "a guess, made by putting other elements into another crystal's structure, and relaxing or resizing it with learned potentials"}, "ground_state": {"method": "r²SCAN", "program": "dft", "energy_above_hull_meV_per_atom": 0, "band_gap_eV": 2.78, "band_gap_with_spin_orbit_eV": 2.72, "magnetic_order": "none"}, "run_times": {"this_property": ["HSE06 single point with band energies, 2 runs (10 atoms): 12 s (3×3×3 k-mesh, bands at 2 k-points) and 19 s (4×4×4 k-mesh, bands at 1 k-point) on 16 vCPUs (AMD EPYC).", "HSE06+SOC single point with band energies (10 atoms, 3×3×3 k-mesh, bands at 2 k-points): 68 s on 16 vCPUs (AMD EPYC).", "Together these used 26 vCPU-minutes."]}}